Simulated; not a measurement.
{"formula": "Sr2Ir3Ge5", "space_group": "Ibam", "property": "plasma frequency and Fermi velocity", "method": {"name": "r²SCAN", "program": "The DFT code and BoltzTraP2 26.3.1", "known_error": "In our tests on 28 metals, its plasma frequencies missed the measured ones by 13% in the median and were mostly too high, most of all in the magnets Fe and FeSn, at 1.7 and 2.6 times the measured."}, "notes": ["BoltzTraP2 interpolated the bands from 4385 irreducible k-points. The sums over the Fermi surface are at 300 K, without spin–orbit coupling. The plasma frequency is Drude's, unscreened. All electrons are taken to have one mean free path λ, which isn't calculated. Correlations that make electrons heavier are left out."], "values": {"plasma_frequency_eV": 2.78, "rms_fermi_velocity_1e5_m_per_s": 3.93, "resistivity_times_mean_free_path_1e-16_ohm_m2": 26.7, "lowest_plasma_frequency_eV": 2.72, "highest_plasma_frequency_eV": 2.84, "resistivity_times_mean_free_path_along_best_axis_1e-16_ohm_m2": 24.9, "resistivity_times_mean_free_path_along_worst_axis_1e-16_ohm_m2": 30.0}, "structure": {"cell": {"a": 10.222, "b": 12.312, "c": 6.031}, "sites": [["Sr", "8j", 0.2315, 0.3663, 0], ["Ir", "4a", 0, 0, 0.25], ["Ir", "8j", 0.1053, 0.6398, 0], ["Ge", "4b", 0.5, 0, 0.25], ["Ge", "8g", 0, 0.2229, 0.25], ["Ge", "8j", 0.1604, 0.0992, 0]], "relaxed_in": "r²SCAN", "starting_structure": "a calculated one from the Alexandria database"}, "ground_state": {"method": "r²SCAN", "program": "dft", "energy_above_hull_meV_per_atom": 40, "magnetic_order": "none"}, "notes_on_the_results": {"notes": ["The plasma frequency is 2.84 eV along c, 2.79 along b and 2.72 along a, with a root mean square of 2.78. On their own k-mesh, these sums have 0.36 states per eV and atom at the Fermi level.", "The resistivity times λ is 24.9 × 10⁻¹⁶ Ω m² along c, 25.9 along b and 30.0 along a, with a harmonic mean of 26.7."]}, "run_times": {"this_property": ["r²SCAN single point with band energies, 16 runs (20 atoms, 144 k-points): from 22 s (bands at 106 k-points) to 4.9 min (bands at 877 k-points) on 16 vCPUs, summing to 33 min.", "BoltzTraP2, band interpolation and Boltzmann transport, 5 runs (20 atoms, 8 bands): from 2 s (51 irreducible k-points) to 15 s (1,718 irreducible k-points) on 4 vCPUs (Intel Xeon), summing to 27 s.", "BoltzTraP2, band interpolation and Boltzmann transport (20 atoms, 8 bands, 4,385 irreducible k-points): 59 s on 32 vCPUs (Intel Xeon).", "Together these used 9.3 vCPU-hours."]}}